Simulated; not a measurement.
{"material": "amorphous Si₆₈Sr₂₀Al₁₂ oxide", "family": "silicate glasses and oxynitrides", "design": {"base": "Si", "second": "Al", "second_percent": 12, "third": "Sr", "third_percent": 20, "fourth": null, "fourth_percent": 0, "nitrogen": 0}, "nominal_atomic_percent": {"Al": 4.38, "O": 63.5, "Si": 24.82, "Sr": 7.3}, "method": "One cell of this glass, which learned potentials quenched from the melt and DFT then relaxed. One cell's values scatter about the glass's. Springs kept the hot anions from pairing. So fast a quench leaves more disorder than a real glass has, and the composition may really crystallise or unmix. VASP then calculated the cells in r²SCAN+rVV10 at one k-point, without spin. A cell counts as relaxed if no force is over 0.15 eV/Å. A learned potential proposes how the ions follow a strain or a field, and directions in which it slides are pinned. That can leave one cell's modulus a fifth too high. The moduli are Voigt's averages, an upper bound. Neighbours are counted within 1.32 times the cation's usual distance to its three nearest anions, and their means are over the cations. The mean bond length averages each kind of bond's median. The formation energy is from the elements' crystals and molecules, whose runs had their own cutoff and k-meshes, with no correction. The electrons' responses are plain r²SCAN's. The spectrum is of independent electrons on a finer mesh, with the empty bands raised by HSE06's shift. Tauc's line is fitted where α is 30,000 to 200,000 per cm, and no gap is given where it ends well below the cells' lowest transitions. The index is at 633 nm, from ε∞ in a finite field, with that spectrum's dispersion.", "check_against_measurements": {"summary": "Against measurements on dense films and bulk glasses of oxides and oxynitrides, this method's mean error, and its root-mean-square error in a change, were: density 1% low and 5% (45 cases); Young's modulus 18% low and 21% (29 cases); index 1% high and 3% (34 cases); dielectric constant κ 3% low and 37% (76 cases); Tauc gap 13% low and 23% (31 cases, and 1 with no value). Over amorphous materials of all sorts, they were 1% high and 2% for 50 bond lengths, and 1% high and 13% for 53 coordination numbers. No formation energy or thermal conductivity was compared.", "properties": {"density": {"bar": "met", "least_change_taken_as_resolved": "12%"}, "Young's modulus": {"bar": "missed, with an error in a change of 21% (23% among films), against a bar of 11% and 64% for predicting no change", "least_change_taken_as_resolved": "26%"}, "refractive index": {"bar": "missed, with an error in a change of 4.1% among films, against a bar of 3.5% and 19% for predicting no change", "least_change_taken_as_resolved": "7%"}, "dielectric constant κ": {"bar": "missed, with an error in a change of 37% (45% among films), against a bar of 15% and 90% for predicting no change", "least_change_taken_as_resolved": "57%"}, "Tauc gap": {"bar": "missed, with an error in a change of 23%, against a bar of 9% and 39% for predicting no change", "least_change_taken_as_resolved": "26%"}, "mean bond length": {"bar": "missed, with an error in a change of 2.7% among films, against a bar of 2% and 22% for predicting no change", "least_change_taken_as_resolved": "4%"}, "mean coordination number": {"bar": "missed, with an error in a change of 13% (15% among films), against a bar of 10% and 69% for predicting no change", "least_change_taken_as_resolved": "17%"}}}, "atoms_in_the_cell": {"Al": 4, "O": 63, "Si": 25, "Sr": 7}, "density_g_per_cm3": 2.868, "youngs_modulus_gpa": 73.662, "mean_coordination": 4.667, "mean_bond_length_angstrom": 1.947, "formation_energy_ev_per_atom": -3.109, "static_dielectric_constant": 6.545, "refractive_index": 1.553, "tauc_gap_ev": 6.883, "bulk_modulus_gpa": 44.329, "shear_modulus_gpa": 30.114, "electronic_dielectric_constant": 2.382, "hse06_gap_between_levels_at_gamma_ev": 5.855, "failures": [], "structure_from_the_learned_potential": {"cubic_cell_side_angstrom": 11.35, "positions_angstrom": {"Al": [[3.865, 5.441, 6.294], [8.408, 4.57, 5.369], [8.85, 4.022, 8.299], [5.538, 3.177, 1.538]], "O": [[5.378, 4.318, 0.268], [5.949, 9.537, 9.117], [9.088, 8.849, 9.302], [6.213, 10.936, 11.291], [8.202, 8.632, 6.824], [1.625, 3.387, 1.222], [4.272, 0.184, 9.438], [0.23, 11.25, 5.37], [10.847, 7.527, 2.373], [7.312, 4.769, 8.445], [2.706, 8.881, 8.69], [3.198, 1.731, 11.221], [6.299, 8.342, 5.159], [6.858, 0.741, 9.084], [3.139, 7.015, 6.101], [8.191, 7.976, 1.951], [5.313, 9.798, 3.205], [9.086, 3.817, 3.94], [1.583, 7.157, 3.949], [0.242, 5.003, 2.942], [4.946, 5.306, 4.912], [10.727, 4.611, 0.472], [0.252, 8.997, 9.764], [1.067, 10.914, 7.755], [5.413, 6.931, 0.951], [0.987, 5.968, 10.226], [7.908, 6.299, 5.281], [1.865, 0.856, 1.999], [3.447, 5.862, 10.823], [7.975, 11.172, 1.809], [9.456, 4.314, 6.701], [1.603, 9.073, 5.804], [10.561, 9.33, 6.997], [9.267, 1.085, 3.693], [5.842, 6.34, 9.879], [0.253, 1.928, 7.119], [6.7, 1.987, 1.035], [4.677, 5.138, 7.796], [4.585, 2.638, 4.848], [2.729, 4.064, 6.189], [2.272, 1.574, 5.382], [1.795, 1.555, 9.161], [0.479, 6.655, 6.3], [1.699, 6.341, 1.435], [5.358, 10.806, 5.657], [10.581, 0.798, 9.406], [10.019, 9.225, 0.471], [8.614, 0.708, 10.856], [11.25, 2.477, 4.645], [9.858, 9.916, 2.941], [2.2, 8.219, 11.205], [7.663, 10.501, 4.394], [6.337, 7.015, 7.389], [10.63, 2.641, 2.123], [9.979, 6.898, 10.7], [6.072, 4.029, 2.99], [1.99, 10.762, 10.561], [4.029, 2.415, 2.132], [10.222, 4.676, 9.246], [6.902, 3.616, 5.502], [4.13, 1.967, 7.311], [8.664, 2.318, 8.492], [8.783, 11.04, 7.975]], "Si": [[5.801, 11.008, 9.676], [3.423, 2.589, 6.075], [2.882, 0.713, 10.041], [6.124, 9.908, 4.558], [10.245, 8.462, 10.382], [7.29, 7.489, 6.167], [5.628, 3.889, 4.527], [10.798, 5.5, 10.484], [6.043, 5.713, 8.378], [7.327, 0.626, 0.565], [2.645, 2.1, 1.353], [0.188, 3.948, 1.7], [5.018, 5.814, 11.229], [1.879, 9.207, 9.954], [0.498, 0.941, 8.416], [9.657, 8.56, 1.999], [9.97, 2.549, 3.633], [9.158, 9.486, 7.775], [0.748, 6.554, 2.726], [8.671, 0.874, 9.171], [0.66, 1.447, 5.594], [0.531, 10.066, 6.478], [8.668, 11.002, 3.252], [1.639, 7.413, 5.582], [2.116, 6.608, 11.251]], "Sr": [[0.457, 4.594, 7.214], [4.441, 8.96, 7.261], [11.128, 0.322, 0.607], [6.891, 8.383, 11.101], [6.27, 6.812, 3.106], [6.373, 1.506, 6.805], [3.749, 0.3, 3.602]]}}, "structure_relaxed_by_dft": {"cubic_cell_side_angstrom": 11.207, "positions_angstrom": {"Al": [[3.722, 5.562, 6.094], [8.265, 4.554, 5.143], [8.59, 3.898, 8.104], [5.507, 2.933, 1.608]], "O": [[5.23, 4.008, 0.3], [5.805, 9.249, 9.088], [9.032, 8.554, 9.212], [6.022, 10.762, 11.16], [8.544, 8.428, 6.579], [1.925, 3.155, 1.23], [4.243, 0.148, 9.066], [0.151, 11.157, 5.654], [10.557, 7.336, 2.41], [6.879, 4.298, 8.225], [1.985, 9.01, 7.9], [3.508, 1.402, 11.179], [6.232, 8.327, 5.471], [6.814, 0.59, 8.957], [3.127, 7.141, 5.71], [7.877, 7.776, 2.099], [5.12, 9.496, 3.454], [8.997, 3.849, 3.724], [1.774, 7.43, 3.454], [0.684, 5.051, 2.639], [4.892, 5.279, 4.852], [10.974, 4.341, 0.257], [0.283, 8.827, 10.051], [1.323, 0.019, 7.748], [5.128, 6.672, 1.001], [0.93, 5.897, 9.677], [7.751, 6.259, 5.071], [1.854, 0.6, 1.928], [3.307, 5.449, 10.668], [7.719, 10.8, 1.842], [9.216, 4.384, 6.562], [1.723, 9.272, 5.431], [10.805, 9.212, 7.308], [9.13, 1.092, 3.443], [5.802, 6.058, 9.863], [0.252, 2.242, 7.211], [6.794, 1.914, 1.078], [4.514, 5.678, 7.629], [4.45, 2.674, 4.95], [2.555, 4.242, 6.058], [2.131, 1.678, 5.399], [1.724, 1.746, 9.461], [0.467, 6.836, 5.704], [1.461, 6.822, 0.899], [5.116, 10.696, 5.838], [10.455, 0.843, 9.367], [9.644, 9.03, 0.59], [8.513, 0.519, 10.75], [10.951, 2.456, 4.719], [9.585, 9.679, 3.107], [2.709, 7.907, 10.072], [7.424, 10.555, 4.492], [6.793, 6.842, 7.559], [10.726, 2.622, 2.121], [9.907, 6.675, 10.766], [5.939, 3.942, 2.955], [2.116, 10.519, 10.256], [4.129, 2.006, 2.299], [9.88, 4.641, 9.077], [6.832, 3.539, 5.394], [3.819, 2.305, 7.451], [8.545, 2.198, 8.327], [8.775, 10.778, 7.928]], "Si": [[5.712, 10.77, 9.533], [3.22, 2.739, 6.075], [2.938, 0.706, 9.866], [5.962, 9.839, 4.767], [10.053, 8.246, 10.429], [7.4, 7.388, 6.161], [5.524, 3.831, 4.485], [10.686, 5.34, 10.249], [5.977, 5.619, 8.297], [7.221, 0.488, 0.591], [2.813, 1.779, 1.397], [0.509, 3.818, 1.592], [4.875, 5.502, 11.146], [1.782, 9.112, 9.496], [0.536, 1.231, 8.477], [9.342, 8.364, 2.13], [9.863, 2.543, 3.522], [9.272, 9.272, 7.728], [0.817, 6.667, 2.392], [8.601, 0.772, 9.063], [0.532, 1.505, 5.734], [0.904, 9.972, 6.729], [8.448, 10.845, 3.284], [1.684, 7.623, 5.107], [2.128, 6.503, 10.661]], "Sr": [[0.295, 4.923, 6.966], [4.359, 8.675, 7.293], [10.977, 0.244, 0.624], [6.688, 8.139, 11.09], [5.826, 6.955, 3.227], [6.064, 1.725, 6.964], [3.26, 11.08, 3.868]]}}, "run_times": ["melt and quench on the learned potential PET-MAD-S 1.6 (with VASP's single points, to correct its pressure), 6 runs (99 to 101 atoms): 5,498 to 10,997 s each on 4 vCPUs (AMD EPYC).", "r²SCAN+rVV10 relaxation in VASP, 6 runs (99 to 101 atoms): 387 to 1,613 s each on 16 vCPUs (AMD EPYC, Intel Xeon).", "r²SCAN response to a field in VASP, 4 runs (99 to 101 atoms): 792 to 1,695 s each on 16 vCPUs (AMD EPYC, Intel Xeon).", "r²SCAN+rVV10 force constants in VASP, 4 runs (99 to 101 atoms): 314 to 793 s each on 16 vCPUs (AMD EPYC, Intel Xeon).", "r²SCAN+rVV10 elastic constants in VASP, 6 runs (99 to 101 atoms): 449 to 1,079 s each on 16 vCPUs (AMD EPYC).", "HSE06 levels in VASP, 4 runs (99 to 101 atoms): 149 to 216 s each on 16 vCPUs (AMD EPYC).", "r²SCAN optical spectrum in VASP, 4 runs (99 to 101 atoms): 541 to 899 s each on 16 vCPUs (AMD EPYC).", "r²SCAN response to a field in VASP (again, by damped steps, as the Born charges had missed their sum rule) (101 atoms): 2,931 s on 16 vCPUs (AMD EPYC)."]}